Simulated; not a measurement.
{"property": "binding of a point defect to a dislocation", "host": "GaP", "host_structure": "zinc-blende", "dislocation": "90° Shockley partial", "burgers_vector": "1/6⟨112⟩, 2.23 Å long", "line": "⟨110⟩", "glide_plane": "{111}", "core": "P core", "form": "glide set, with the double-period reconstruction", "defect": "Cd in place of Ga", "series": ["Substitutes for Ga, and its vacancy, at the 90° Shockley partial (P core; double period) in GaP, by defect", "Cd in place of Ga at the dislocations of GaP, by dislocation"], "definition": "The defect's energy in the perfect crystal less that at its best place found at the core, each over the same cell without it, so that a positive value means attraction. The defect is defined by the atoms added and removed, and may take any shape. The main value has the Fermi level at the middle of each method's own gap, and on each side the charge that HSE06 makes stable there, among those found. The cores' own bands keep their filling.", "cell": "A periodic cell of 576 atoms, 15.4 Å long along the line, has two straight dislocations of opposite sign, joined by a ribbon of intrinsic stacking fault. Each lies 19 Å from the nearest other, and the cell was strained to cancel its mean stress, except along the line. The two cores are chemically unlike, and can carry opposite charges, which shifts each one's electrostatic potential. One dislocation takes the defect.", "method": "Plane-wave PAW DFT in our DFT code, at 0 K, with no vibrations or spin–orbit coupling. Every run has a cutoff of 330 eV (the middle of its fade, and below the program's default for many elements) and Gaussian smearing of 0.01 eV. r²SCAN relaxed the structures, at its own lattice. The values in HSE06 and a dielectric-dependent r²SCAN hybrid (10.7% exact exchange, which is 1/ε∞ in r²SCAN) are single points on those. Each supercell's energy follows our DFT code's search for lower electronic states, magnetic ones included. The reference is a perfect supercell of 576 atoms with the same length along the line. Forces are under 0.02 eV/Å, at the k-point (¼, ¼, ¼). Charged cells have Kumagai and Oba's correction, with r²SCAN's static permittivity (a mean of 11.4), and the two cells are aligned by the potential at the atoms farthest from the cores. A charge counts only where our own test finds its carriers bound to the defect, and not spread through the cell or along a core. A carrier that only a hybrid's own relaxation would trap is missed.", "search": "At the core the learned potential PET-MAD made 65 relaxations, from unlike sites and from random leaps. At each charge of the main search another learned potential relaxed 45 starts. DFT relaxed 21 structures: the lowest of those and some sites picked for their strain or bonding, and at other charges its own lowest and some with a bond opened. The perfect crystal was searched likewise, with 4 in DFT.", "known_errors": "This kind of calculation missed its small check against measurements. In Si, r²SCAN binds neutral O 44% and neutral B 90% more strongly than measured, and neutral Au 53% more weakly, though measurements average over sites. A weaker check of sites, mostly against images of nitride alloys, passed with 9 of 10: in eight cases in GaN, AlN and diamond (four from one experiment) r²SCAN puts the solute on the observed side of the core, as its size alone would, and in GaN it picks the dislocation that gathers more Al, but not the one that gathers more Mg. Binding energies in other hosts, and the charge levels, are unchecked. In 15 repeats, a cell with 1.8 times the atoms changed r²SCAN's binding by 0.025 eV (3%) on average, and by up to 0.08 eV (20%) for a charged dopant in GaAs. In 5, a longer line changed it by 0.016 eV (1%) on average. In 29 random cases, two searches from different seeds, one twice as wide and neither with exchanges of atoms, gave main values within 0.05 eV in 25. For a vacancy and an interstitial in SiC they differed by 0.6 and 0.7 eV (19 and 66%). In 6 cases the energy at some charge differed by over 0.1 eV, so the other charges and the levels are less sure. On 67 bindings in 14 semiconductors, r²SCAN in VASP differed by 0.024 eV (2%) on average, and at most by 0.18 eV (43%), for Cu in InP. That leaves out five in which VASP ended in another spin state, and those in which it gave no value. In 58 tests of r²SCAN, PBEsol and RPBE on small cells, these settings gave forces within 0.5% of those at 600 eV with the default cores.", "doubts": ["A charged defect's binding here includes the electrostatic potential of a charged line, which depends on the distance to the other core, and in a real crystal on its screening.", "Some of these results are doubtful; see the notes after them."], "charge": {"at_the_core": -1, "in_the_perfect_crystal": -1}, "binding_energy_eV": {"r²SCAN": 0.87, "HSE06": 0.9, "dielectric-dependent r²SCAN hybrid": 0.9}, "agreement": "All find attraction. They span 0.03 eV, or 3% of their mean size.", "by_charge": {"+1": {"r²SCAN at the core": "leaves holes in a band", "r²SCAN in the perfect crystal": "leaves holes in a band"}, "0": {"r²SCAN at the core": "leaves holes in a band", "r²SCAN in the perfect crystal": "leaves holes in a band"}, "−1": {"r²SCAN at the core": "4 P at 2.52–2.58 Å, 0.0 μB", "r²SCAN in the perfect crystal": "4 P at 2.49–2.50 Å, 0.0 μB", "binding_eV": {"r²SCAN": 0.87, "HSE06": 0.9}}, "−2": {"r²SCAN at the core": "4 P at 2.48–2.58 Å, 1.0 μB, but not stable while the clean core is neutral, so the core itself may hold these carriers", "r²SCAN in the perfect crystal": "not calculated"}, "−3": {"r²SCAN at the core": "4 P at 2.51–2.59 Å, 0.0 μB, but not stable while the clean core is neutral, so the core itself may hold these carriers", "r²SCAN in the perfect crystal": "not calculated"}}, "charge_levels": {"about": "Transitions between the charges that count, in eV above the perfect crystal's valence edge, so with no shallow, hydrogen-like ones. HSE06 has only the charges that r²SCAN makes stable, or nearly so, in or near its gap, at the core or in the crystal. The core's are given only within the window in which the clean core stays neutral, as judged by the clean array's bands and by opening a bond to trap two carriers. Here it's narrowed by a deeper trap, which separate runs found by relaxing a guest's charged form without the guest.", "r²SCAN": {"crystal's_gap": 1.85, "in_the_perfect_crystal": "none found", "window": [0.45, 0.92], "at_the_core": "none found", "binding_eV_with_the_Fermi_level_at_the_window's_ends": [0.87, 0.87]}, "HSE06": {"crystal's_gap": 2.23, "in_the_perfect_crystal": "none found", "window": [0.52, 1.25], "at_the_core": "none found", "binding_eV_with_the_Fermi_level_at_the_window's_ends": [0.9, 0.9]}}, "by_place": {"about": "r²SCAN's binding at each unlike place that it relaxed, with the charge −1 there and in the perfect crystal.", "columns": ["x from the core's middle (Å)", "y", "the clean site's volume (% over the crystal's)", "nearest atoms", "binding (eV)"], "rows": [[-0.6, 0.7, 4.0, "4 P at 2.52–2.58 Å", 0.87], [-3.6, 0.7, 6.2, "4 P at 2.49–2.58 Å", 0.84], [3.9, 0.7, 6.4, "4 P at 2.49–2.59 Å", 0.82], [0.8, 0.8, 3.7, "4 P at 2.50–2.55 Å", 0.81], [-11.0, -8.8, 0.0, "4 P at 2.49–2.50 Å", 0.01, "between the dislocations"], [-2.1, -5.9, -3.9, "4 P at 2.45–2.47 Å", -0.16]]}, "structures_in_r²SCAN": {"about": "Of the main states. Atoms are given in Å from the guest, with z along the line, and at the core y normal to {111}. The crystal's nearest neighbours are 2.36 Å apart. A Löwdin charge depends on its basis, and suits only a comparison of the two places.", "clean_core": {"period_ang": 7.71, "in_7.71_ang_of_line": {"rings_of_3_4_5_or_7_atoms": {"5": 4, "7": 8}, "atoms_without_their_four_usual_neighbours": {"P bonded to 3 Ga and 1 P": 4}}, "shortest_and_longest_bonds_ang": {"Ga–P": [2.29, 2.49], "P–P": [2.25, 2.25]}, "least_and_greatest_bond_angle_deg": [93, 133]}, "at_the_core": {"ang_from_the_core's_middle": 0.9, "side": "away from the extra half-plane (stretched)", "clean_site's_Voronoi_volume_percent_over_the_crystal's": 4.0, "clean_site's_neighbours": {"P": 4}, "electron's_potential_energy_at_the_clean_site_over_the_far_atoms'_eV": -0.59, "nearest_atoms": "4 P at 2.52–2.58 Å", "ang_off_its_site": 0.14, "host_atoms_that_moved_over_0.3_bonds": 0, "Lowdin_charge_e": 1.3, "moment_added_to_the_cell_muB": 0.0, "charge_correction_eV": 0.07, "atoms": ["Cd 0.00 0.00 0.00", "P 1.40 -1.03 -1.82", "P 0.68 2.39 -0.47", "P -2.26 -0.95 -0.62", "P -0.07 -1.08 2.34", "Ga -0.45 3.08 1.45", "Ga -3.30 -0.06 1.24", "P 3.45 -1.03 -0.92", "Ga 0.51 -3.33 1.66", "P -2.79 2.28 1.36", "P -2.17 -1.04 3.07", "Ga -0.44 3.09 -2.42", "Ga -3.06 -0.05 -2.59", "Ga 1.37 -0.01 3.79", "Ga 0.78 -3.29 -2.28", "Ga -2.56 -3.25 -0.57", "P 0.80 2.29 3.42", "Ga 1.42 -0.02 -3.99"]}, "in_the_perfect_crystal": {"nearest_atoms": "4 P at 2.49–2.50 Å", "ang_off_its_site": 0.0, "host_atoms_that_moved_over_0.3_bonds": 0, "Lowdin_charge_e": 1.32, "moment_added_to_the_cell_muB": 0.0, "charge_correction_eV": 0.07, "atoms": ["Cd 0.00 0.00 0.00", "P 1.18 -0.84 2.03", "P 1.18 -0.84 -2.03", "P -2.35 -0.83 0.00", "P 0.00 2.50 0.00", "Ga 0.03 -0.02 -3.87", "Ga 0.03 -0.02 3.87", "Ga -3.37 -0.02 -1.92", "Ga -3.37 -0.02 1.92", "Ga -1.11 3.18 -1.92", "Ga -2.26 -3.15 0.00", "Ga -1.10 3.18 1.92", "Ga 2.22 3.18 0.00", "Ga 1.14 -3.15 -1.95", "Ga 3.35 -0.02 -1.95", "Ga 1.14 -3.15 1.96", "Ga 3.35 -0.02 1.96"]}}, "notes_on_the_results": {"doubts": ["In r²SCAN the clean cell would itself take up charge at that Fermi level, so the neutral line isn't the true reference there."]}, "run_times": ["r²SCAN relaxation of the host alone in the dipole's cell, with a search for lower electronic states, in our DFT code (576 atoms): 44 s on one H200.", "a search of a defect's sites and shapes, with the learned potential PET-MAD, 2 runs (576 atoms): 229 to 291 s each on 16 vCPUs (AMD EPYC 9755).", "r²SCAN relaxation of the defect in the dipole's cell, with a search for lower electronic states, in our DFT code, 21 runs (576 atoms): 41 to 210 s each on one H100.", "relaxations with a learned potential, and not DFT, 8 runs (576 atoms): 3 to 8 s each on one shared H100.", "r²SCAN relaxation of the host after the guest has left, in the dipole's cell, with a search for lower electronic states, in our DFT code, 2 runs (576 atoms): 49 to 60 s each on one H100.", "HSE06 single point of the defect in the dipole's cell, with a search for lower electronic states, in our DFT code, 4 runs (576 atoms): 88 to 109 s each on one H100.", "HSE06 single point of the host alone in the dipole's cell, with a search for lower electronic states, in our DFT code (576 atoms): 79 s on one H200.", "r²SCAN relaxation of carriers that the clean core traps, in the dipole's cell, with a search for lower electronic states, in our DFT code, 2 runs (576 atoms): 50 to 233 s each on one H100.", "HSE06 single point of carriers that the clean core traps, in the dipole's cell, with a search for lower electronic states, in our DFT code (576 atoms): 93 s on one H100.", "dielectric-dependent r²SCAN hybrid single point of the defect in the dipole's cell, with a search for lower electronic states, in our DFT code (576 atoms): 127 s on one H100.", "dielectric-dependent r²SCAN hybrid single point of the host alone in the dipole's cell, with a search for lower electronic states, in our DFT code (576 atoms): 105 s on one H200.", "r²SCAN relaxation of the host alone in the perfect supercell, with a search for lower electronic states, in our DFT code (576 atoms): 35 s on one H200.", "r²SCAN relaxation of the defect in the perfect supercell, with a search for lower electronic states, in our DFT code, 4 runs (576 atoms): 40 to 73 s each on one H100.", "HSE06 single point of the defect in the perfect supercell, with a search for lower electronic states, in our DFT code (576 atoms): 90 s on one H100.", "HSE06 single point of the host alone in the perfect supercell, with a search for lower electronic states, in our DFT code (576 atoms): 79 s on one H200.", "dielectric-dependent r²SCAN hybrid single point of the defect in the perfect supercell, with a search for lower electronic states, in our DFT code (576 atoms): 123 s on one H100.", "dielectric-dependent r²SCAN hybrid single point of the host alone in the perfect supercell, with a search for lower electronic states, in our DFT code (576 atoms): 112 s on one H200."]}